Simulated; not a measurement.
{"formula": "Rb3(CO3)F", "space_group": "R-3c", "property": "elastic stiffness", "method": {"name": "r²SCAN, from the stresses under strains of about 1% with the atoms relaxed, at 0 K", "program": "dft", "known_error": "In our tests of r²SCAN on semiconductors and insulators without moments, the bulk modulus was typically 6% from the measured one (167 crystals), and the shear modulus 4%, mostly too high (57)."}, "notes": ["The constants are the independent ones, in Voigt's notation, with x along a and y in the plane of a and b.", "The first three moduli are a polycrystal's, as Hill's means of Reuss's and Voigt's bounds, and they give the sound speeds and the Debye temperature. The hydrostatic bulk modulus is a single crystal's, in the limit of zero pressure. The minimum conductivity is Cahill's estimate of what vibrations alone would carry in the same solid fully disordered, at high temperature, and isn't the crystal's.", "An elastically stable crystal can still have unstable vibrations.", "The remaining notes are on the crystal's structure and ground state.", "The gap in r²SCAN is typically 20 to 30% too narrow, by our tests."], "structure": {"cell": {"a": 7.809, "c": 17.018}, "sites": [["Rb", "18e", 0.4283, 0, 0.25], ["C", "6a", 0, 0, 0.25], ["O", "18e", 0.8339, 0, 0.25], ["F", "6b", 0, 0, 0]], "relaxed_in": "r²SCAN", "starting_structure": "a measured one from the Crystallography Open Database"}, "values": {"bulk_modulus_GPa": 29.2, "shear_modulus_GPa": 11.9, "young_modulus_GPa": 31.4, "poisson_ratio": 0.32, "elastically_stable": true, "elastic_constants_GPa": {"C11": 47.5, "C12": 20.1, "C13": 22.3, "C33": 39.4, "C44": 11.6, "C14": 0.6}, "density_g_per_cm3": 3.72, "hydrostatic_bulk_modulus_GPa": 29.1, "bulk_modulus_bounds_GPa": [29.1, 29.3], "shear_modulus_bounds_GPa": [11.8, 12.0], "universal_anisotropy_index": 0.11, "bulk_over_shear_modulus": 2.45, "young_moduli_along_x_y_z_GPa": [33.2, 33.2, 24.7], "linear_compressibilities_along_x_y_z_per_TPa": [10.2, 10.2, 13.8], "longitudinal_sound_speed_km_per_s": 3.48, "transverse_sound_speed_km_per_s": 1.79, "mean_sound_speed_km_per_s": 2.0, "debye_temperature_K": 225, "minimum_lattice_thermal_conductivity_W_per_m_K": 0.56}, "ground_state": {"method": "r²SCAN", "program": "dft", "energy_above_hull_meV_per_atom": 6, "magnetic_order": "none"}, "run_times": {"this_property": ["r²SCAN relaxation in a fixed cell for the elastic constants, 5 runs (16 atoms, 4×4×4 k-mesh): from 7 s (1 step) to 19 s (5 steps) on 16 vCPUs (AMD EPYC), summing to 66 s."]}}